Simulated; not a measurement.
{"formula": "Ti4TaPd3", "space_group": "Pmmm", "property": "electric field gradients and quadrupole couplings", "method": {"name": "r²SCAN", "program": "our DFT code", "known_error": "In our tests on 74 crystals, none a known magnet or with a U, 83 quadrupole couplings lay typically 10% from the measured ones, but small ones can be far off, and in four salts with nearly degenerate d orbitals Fe's Mössbauer splittings were mostly 1.6 to 3 times too large."}, "notes": ["The gradients are for atoms at rest. Vzz is the tensor's principal value of largest size. A coupling is the size of eQVzz/h, for the isotope's tabulated quadrupole moment Q (Stone, IAEA, INDC(NDS)-0833, 2021). A site's number counts its element's sites in the structure's order.", "Spin–orbit coupling is left out, which can move the gradients at and beside Ta. In our tests it moved some heavy elements' by next to nothing, and Bi's in Bi₂Se₃ by over half.", "The gradients are those of the magnetic state, whose order, uneven filling of the orbitals or slight distortion can give a site a gradient or an asymmetry that the structure's symmetry forbids. Where it makes a site's atoms differ, the largest is given. An NQR line leaves out the hyperfine field of that order, which would split it.", "The remaining notes are on the crystal's structure and ground state.", "r²SCAN can give a metal moments that are too large, or that the real one lacks, and can choose the wrong order."], "caution": "Some of these results are doubtful; see the notes after them.", "values": {"sites": {"Ti1": {"Vzz_1e21_V_per_m2": -0.4, "asymmetry": 0.46, "Vzz_axis": "along a (towards a neighbouring Ti)", "isotope": "49Ti", "quadrupole_coupling_size_MHz": 2.39, "highest_NQR_line_MHz": 0.502}, "Ti2": {"Vzz_1e21_V_per_m2": 0.34, "asymmetry": 0.96, "Vzz_axis": "along b", "isotope": "49Ti", "quadrupole_coupling_size_MHz": 2.05, "highest_NQR_line_MHz": 0.397}, "Ta": {"Vzz_1e21_V_per_m2": 19.0, "asymmetry": 0.92, "isotope": "181Ta", "quadrupole_coupling_size_MHz": 1456, "highest_NQR_line_MHz": 284}, "Pd1": {"Vzz_1e21_V_per_m2": -3.36, "asymmetry": 0.2, "isotope": "105Pd", "quadrupole_coupling_size_MHz": 53.6, "highest_NQR_line_MHz": 16.0}, "Pd2": {"Vzz_1e21_V_per_m2": -4.66, "asymmetry": 0.37, "isotope": "105Pd", "quadrupole_coupling_size_MHz": 74.4, "highest_NQR_line_MHz": 21.7}}}, "structure": {"cell": {"a": 2.993, "b": 3.537, "c": 12.109}, "sites": [["Ti", "2q", 0, 0, 0.1318], ["Ti", "2q", 0, 0, 0.3817], ["Ta", "1f", 0.5, 0.5, 0], ["Pd", "1h", 0.5, 0.5, 0.5], ["Pd", "2t", 0.5, 0.5, 0.2601]], "relaxed_in": "r²SCAN", "starting_structure": "a calculated one from the Alexandria database"}, "ground_state": {"method": "r²SCAN", "program": "our DFT code", "energy_above_hull_meV_per_atom": 55, "magnetic_order": "antiferromagnetic"}, "notes_on_the_results": {"notes": ["At Ti1, a coarser mesh of k-points changes the gradient by 6%.", "At Ti2, a coarser mesh of k-points changes the gradient by 7%.", "The gradient at Pd1 and Pd2 is what is left of large parts that cancel. In our repeats of gradients over 0.3 × 10²¹ V/m² that passed our other checks, our DFT code's and VASP's sizes differed by over a quarter at 3 of 36 sites of Pd and 12 of 55 of Pt.", "At Ta, Pd1 and Pd2, a coarser mesh of k-points may change the gradient by up to a quarter, or by 0.04 × 10²¹ V/m² where it is small.", "Where the asymmetry is near 1, Vzz's sign and axis say little.", "The remaining notes are on the crystal's structure and ground state.", "The crystal's relaxation began in space group P4/mmm with 8 atoms in the primitive cell, and didn't keep that symmetry.", "The pattern of the opposed spins is in doubt, since the order that was lowest in rougher runs seems to lack a change of structure by which the ground state gained."]}, "run_times": {"this_property": ["Our DFT code, r²SCAN single point with electric field gradients, 2 runs (16 atoms, spin-polarised): 32 s (330 k-points) and 59 s (728 k-points) on 16 vCPUs (AMD EPYC)."]}}